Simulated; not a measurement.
{"step": "CH3CH2I* → CH2CH2I* + H*", "covered_by": "PhEt*, 2 in the cell, or 1.3 a nm²", "abbreviations": {"PhEt": "ethylbenzene, C8H10"}, "face": "Ru(0001)", "about": "Part of a network of reactions for the thermal atomic layer deposition of Ru on itself. The slab was cut from the crystal at rev-vdW-DF2's lattice (a = 2.711, c = 4.276 Å), and is 6.4 Å thick, with its lowest 50% of atoms held. In rev-vdW-DF2's tests of this slab with Cl, CO and an adatom, a finer k-mesh than the energies' moved an energy of adsorption by up to 0.01 eV (0.5%), a wider cell (where the site was the same) by 0.01 eV (0.6%), and more held layers by 0.07 eV (3.3%), where the percentages are of those energies' mean size.", "method": "Plane-wave PAW DFT in our DFT code. rev-vdW-DF2 made the structures and vibrations, from starts that learned potentials proposed, and r²SCAN+rVV10, optB88-vdW and RPBE are single points on those structures. optB88-vdW is close kin to rev-vdW-DF2, so their agreement shows little. RPBE has no dispersion, so it binds large fragments too weakly, to the slab and to each other. A star marks what is adsorbed. Energies are electronic, with no zero-point energy unless they say so. PET-MAD ran with D3 dispersion. The slab is Ru100, with its lowest 50 atoms held, in a cell of 1.59 nm² by 25 Å, with a dipole correction. Its k-mesh is 2×2 shifted for structures and 3×3 shifted for energies, which are extrapolated from a Gaussian smearing of 0.2 eV. Each energy had a search for lower electronic states. rev-vdW-DF2's also tested for a magnet, and the other methods have spin only where it found one. In a bond or a structure the slab's atoms are marked (s) and the layer's (l), and z is from the slab's highest atom under the layer alone. Atoms count as bonded within 1.22 times the sum of their covalent radii plus 0.1 Å, and hollows of different stacking aren't told apart. Wavenumbers are with the slab held still, so by the reduced mass the stretch of a bond to one of its atoms is too low, by up to about half where that atom is much the lighter. The layer is held still too, so the stretch of a heavy atom's bond to one of its light atoms can be several times too low. The layer's copies are spectators, and whatever the equation names is added to them. Every structure has that same count, which stay whole on the slab but are arranged anew, and its energy is taken against the layer alone, as its own search arranged it, which needn't be the lowest way. What is added can squeeze the spectators into the rest of a small cell, which can cost more than on a wide face at this coverage. Only a metal atom that is added, bare or in a complex, may bond to spectators, and not if one of its ligands is their like. Any other bond to one counts as another species, and so as another step. Whether such a layer would form, or last at a process's temperature, isn't tested here. Each reactant and product is at its lowest found, in a cell of its own with the whole layer.", "the_layer_alone_in_rev-vdW-DF2": {"copies_by_their_bonds": {"C to 1 Ru (×5)": 2}}, "search": "The learned potential PET-MAD began 18 scans and 40 guesses with the bonds half made, tried tops in 112 further arrangements of the spectators, and refined the lowest. DFT tried 4 of its lowest paths, and a lower one may exist. Moves between sites, of the spectators too, are taken to be faster than the step.", "known_errors": ["Against 15 barriers of small molecules on Ru, Rh, Ir and NiAl, derived from measurements (three are those of functionals that match molecular beams, one of them RPBE), the mean absolute error was 0.41 eV (46% of the mean size) in rev-vdW-DF2, 0.50 (55%) in r²SCAN+rVV10, 0.35 (39%) in optB88-vdW and 0.16 (18%) in RPBE. On average rev-vdW-DF2 put the 7 from the gas 0.56 eV (77%) too low, the 5 splittings on the surface 0.29 eV (31%) too low and the 3 recombinations 0.28 eV (22%) too high. In rev-vdW-DF2, 29 differences between them of over 0.2 eV (0.87 on average) were 58% off, and 86% had the right sign. So rev-vdW-DF2 missed our pass mark (0.2 eV and 25%, with differences under 50% off and 85% right in sign). RPBE met it. Trends between faces are barely tested. No measured case had a halogen, a precursor or a large ligand, or was on Mo or a silicide.", "That check is of clean faces. Among spectators only two values were checked, water's binding among O on Ru and CO's barrier to burning among O on Rh (with 0.44 of a layer, against the measured 0.5), and the mean absolute error was 0.18 eV (20% of the mean size) in rev-vdW-DF2, 0.33 (37%) in r²SCAN+rVV10, 0.18 (21%) in optB88-vdW and 0.27 (30%) in RPBE. These are too few for a pass.", "A lower arrangement may exist. A fragment that is no step's reactant has seldom had such a start.", "Of 161 random states and tops on covered faces, a search twice as long from another seed found one lower by over 0.1 eV for 29 (18%), by 1.12 eV at most, and only a higher one for 25. It found one for 1 of the 2 that had none.", "In 14 random cases with no spin in the narrower cells, VASP's r²SCAN+rVV10 gave the saddles' heights over their two ends within 0.008 eV of this program's on average (1.0% of their mean size), and 0.04 eV at worst."], "outcome": "The top is a saddle that was converged on DFT's forces, with a negative curvature along its mode. DFT relaxations from its two sides gave the structures before and after it. Those could stop at 0.05 eV/Å, so either may be a shelf and no true minimum.", "top_above_the_reactants_eV": {"covered": {"rev-vdW-DF2": 0.13, "r²SCAN+rVV10": 0.16, "optB88-vdW": 0.15, "RPBE": 0.15, "range": "0.03 eV, 20% of their mean size (0.03 eV without RPBE)"}, "clean": {"rev-vdW-DF2": 0.1, "r²SCAN+rVV10": 0.13, "optB88-vdW": 0.11, "RPBE": 0.17}}, "top_above_the_free_molecule_eV": {"covered": {"rev-vdW-DF2": -1.1, "r²SCAN+rVV10": -1.25, "optB88-vdW": -1.09, "RPBE": 0.07, "range": "1.32 eV, 150% of their mean size (0.16 eV without RPBE)", "signs": "differ, but only by RPBE's"}, "clean": {"rev-vdW-DF2": -1.33, "r²SCAN+rVV10": -1.51, "optB88-vdW": -1.28, "RPBE": -0.28}}, "rise_of_the_top_from_the_clean_face_eV": {"rev-vdW-DF2": 0.23, "r²SCAN+rVV10": 0.26, "optB88-vdW": 0.19, "RPBE": 0.35, "range": "0.16 eV, 62% of their mean size (0.07 eV without RPBE)", "signs": "agree"}, "rates": {"about": "By transition-state theory, at kT/h over the highest in free energy of the top and the two sides, with no tunnelling, diffusion or count of equivalent paths. Where two fragments meet, a constant is per site, and is to be multiplied by both coverages. The adsorbate's atoms vibrate harmonically on a rigid slab, with imaginary modes and those under 50 cm⁻¹ raised to that, which understates the entropy of what is loosely bound. They leave out the layer's own vibrations and the entropy of its arrangements. The products apart have no energy here, so no rise to them is counted.", "°C": [200, 300, 400], "forward": {"rev-vdW-DF2_zero_point_change_to_the_top_eV": -0.1, "rev-vdW-DF2_prefactor_over_the_top_at_300_°C_per_s": "5.5e+12", "log10_rate_constant_per_s": {"rev-vdW-DF2": [12.3, 12.5, 12.5], "r²SCAN+rVV10": [12.1, 12.2, 12.4], "optB88-vdW": [12.2, 12.3, 12.4], "RPBE": [12.1, 12.3, 12.4], "range": [0.2, 0.3, 0.1], "range_without_RPBE": [0.2, 0.3, 0.1]}}, "from_the_gas": {"about": "Of an ideal gas that is trapped at every collision, and then either leaves or takes this step, on 15 sites a nm². It assumes a free way to where the path begins, which may be a ready hole in the layer, so the real chance may be orders of magnitude lower.", "collisions_per_site_and_s_at_10_Pa": [6500.0, 5900.0, 5400.0], "log10_chance_per_collision_if_the_way_in_is_free": {"rev-vdW-DF2": [0.0, 0.0, 0.0], "r²SCAN+rVV10": [0.0, 0.0, 0.0], "optB88-vdW": [0.0, 0.0, 0.0], "RPBE": [-3.8, -3.6, -3.5], "range": [3.8, 3.6, 3.5], "range_without_RPBE": [0.0, 0.0, 0.0]}}}, "in_rev-vdW-DF2": {"apart": {"CH3CH2I*": "I to 2 Ru", "H*": "H to 3 Ru"}, "along_the_path": {"before": {"eV_against_the_top_on_the_structures_mesh": -0.06, "parting_C1–H4_Å": 1.11, "bonded": "I to 3 Ru"}, "top": {"eV_against_the_top_on_the_structures_mesh": 0.0, "parting_C1–H4_Å": 1.18, "bonded": "I to 3 Ru"}, "after": {"eV_against_the_top_on_the_structures_mesh": -0.94, "parting_C1–H4_Å": 3.08, "bonded": "H to 3 Ru; I to 3 Ru"}}, "at_the_top": {"bonds_to_the_slab_Å": {"I8–Ru(s)": [2.67, 2.77, 2.86]}, "own_bonds_Å": {"C1–H2": 1.1, "C1–H3": 1.1, "C1–H4": 1.18, "C1–C5": 1.45, "C5–H6": 1.09, "C5–H7": 1.09}, "bader_charge_e": -0.12, "bader_charges_e": {"C1": 0.0, "H2": 0.01, "H3": 0.02, "H4": -0.01, "C5": -0.12, "H6": 0.01, "H7": 0.03, "I8": -0.07}, "work_function_eV": {"the_layer_alone": 3.92, "with_it": 3.73}, "wavenumbers_cm-1": "57i 43 61 71 80 125 141 214 272 592 743 830 938 1076 1140 1202 1308 1398 1435 2035 2961 3028 3042 3133", "to_the_nearest_spectators_Å": ["H2–H(l) 2.27", "I8–H(l) 2.73"], "structure_Å": "C1 0.00 0.00 3.14; H2 -0.17 1.06 3.38; H3 -0.95 -0.55 3.14; H4 0.26 0.06 1.99; C5 1.06 -0.62 3.92; H6 1.79 0.00 4.42; H7 0.88 -1.60 4.37; I8 2.81 -1.65 2.20; Ru(s) 4.38 -2.42 -0.06; Ru(s) 3.00 -0.05 -0.05; Ru(s) 1.62 -2.42 -0.07; H(l) -1.03 2.99 2.54; H(l) 5.20 -0.40 2.57"}}, "notes": ["CH2CH2I* has no energy on this layer, as no state was found in which both stay whole, with no bond between them that would count as another species.", "Some of the clean face's values are from a cell of another width.", "On the clean face, the saddle's mode hardly changes the reacting C–H distance, so it's mainly another motion, such as a turn, a slide or an approach to the slab.", "Past the top further bonds part, to give C2H4* + H* + I*, so the path doesn't end at the equation's products."], "doubts": ["The barrier to getting through the layer from the gas has no estimate here, and may be what limits this step."], "run_times": ["a search for a fragment's layers with the learned potential PET-MAD (208 atoms): 3,954 s on 16 vCPUs (AMD EPYC).", "anneals by molecular dynamics, and relaxations with a learned potential, and not DFT (136 atoms): 114 s on one shared H100.", "relaxations with a learned potential, and not DFT (136 atoms): 2 s on one shared H100.", "rev-vdW-DF2 relaxation of a slab in our DFT code, 4 runs (136 atoms): 252 to 344 s each on 16 vCPUs (AMD EPYC).", "rev-vdW-DF2 single point on a slab in our DFT code, with a search for lower electronic states, 3 runs (136 to 144 atoms): 80 to 973 s each on 16 vCPUs (AMD EPYC).", "a search for a fragment's poses with the learned potential PET-MAD (108 atoms): 499 s on 16 vCPUs (AMD EPYC).", "a search for a step's saddles with the learned potential PET-MAD, 2 runs (108 to 144 atoms): 1,635 to 1,918 s each on 16 vCPUs (AMD EPYC, Intel Xeon).", "a search for a fragment's poses among spectators with the learned potential PET-MAD (144 atoms): 628 s on 16 vCPUs (Intel Xeon).", "rev-vdW-DF2 search for a saddle and its ends in our DFT code, with the learned potential PET-MAD choosing the steps (144 atoms): 7,249 s on 16 vCPUs (AMD EPYC).", "r²SCAN+rVV10 single point on a slab in our DFT code, with a search for lower electronic states, 2 runs (136 to 144 atoms): 437 to 792 s each on 16 vCPUs (AMD EPYC, Intel Xeon).", "optB88-vdW single point on a slab in our DFT code, with a search for lower electronic states, 2 runs (136 to 144 atoms): 97 to 120 s each on 16 vCPUs (AMD EPYC).", "RPBE single point on a slab in our DFT code, with a search for lower electronic states, 2 runs (136 to 144 atoms): 109 to 192 s each on 16 vCPUs (AMD EPYC, Intel Xeon).", "rev-vdW-DF2 force constants of an adsorbate by finite differences in our DFT code, 2 runs (144 atoms): 874 to 1,785 s each on 16 vCPUs (AMD EPYC, Intel Xeon)."]}